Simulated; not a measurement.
{"formula": "CuCrHfS4", "space_group": "Cm", "property": "orbital make-up of the electronic states", "method": {"name": "r²SCAN, with Löwdin's projections of the states", "program": "our DFT code", "known_error": "In our tests on 61 crystals, our DFT code and VASP agreed within 0.05 eV on a centre and 1 point on a share nine times in ten, but another choice of orbitals often changes a share by 10 to 60% of itself, and typically moves a centre by 0.1 eV, or by 0.3 for an early metal's d and 0.7 for a metal's p."}, "notes": ["Our DFT code projects the states on free atoms' orbitals, made orthogonal by Löwdin's method, and our own script averages over energy, so counts and shares are approximate.", "A shell's centre is the mean energy of the middle 80% of its filled states, over all its element's atoms, and its marks are the means around their 10% and 90% points. Its count includes its share of the bonds, so a formally empty shell has one too.", "The shares of the highest filled and the lowest empty state are means over any states that are degenerate with them. Those within 0.3 eV can differ, since a flatter band nearby can outweigh that state.", "The rest of the states lies in shells that aren't named, such as most elements' outer s, or in no orbital, as between the atoms. Most metals' empty p shells aren't projected on, so their neighbours' counts and shares take in part of that weight.", "These states are calculated without spin–orbit coupling, which would split Hf 5d.", "The remaining notes are on the crystal's structure and ground state.", "r²SCAN can choose the wrong magnetic order, or give one to a crystal that really has none."], "caution": "The crystal's structure or ground state is in some doubt; see the notes after the results.", "structure": {"cell": {"a": 12.552, "b": 3.58, "c": 6.156, "beta": 98.8}, "sites": [["Cu", "2a", 0, 0, 0], ["Cr", "2a", 0.2177, 0, 0.0653], ["Hf", "2a", 0.712, 0, 0.5598], ["S", "2a", 0.0974, 0, 0.7065], ["S", "2a", 0.3253, 0, 0.4253], ["S", "2a", 0.5968, 0, 0.1838], ["S", "2a", 0.8229, 0, -0.0543]], "relaxed_in": "r²SCAN", "starting_structure": "a calculated one from the Materials Project"}, "values": {"filled_shells": {"Cu 3d": {"electrons_per_atom": 9.7, "centre_eV": -1.81, "lower_mark_eV": -3.9, "upper_mark_eV": -0.7}, "Cr 3d": {"electrons_per_atom": 4.7, "centre_eV": -2.49, "lower_mark_eV": -5.5, "upper_mark_eV": -0.9}, "Hf 5d": {"electrons_per_atom": 2.6, "centre_eV": null, "lower_mark_eV": null, "upper_mark_eV": -1.6}, "S 3p": {"electrons_per_atom": 4.7, "centre_eV": -3.4, "lower_mark_eV": -5.4, "upper_mark_eV": -1.1}}, "shares_within_0.3_eV_of_the_valence_band_top_percent": {"S 3p": 52, "Cu 3d": 35, "Cr 3d": 8, "Hf 5d": 2, "the rest": 3}, "shares_within_0.3_eV_of_the_conduction_band_bottom_percent": {"Cr 3d": 40, "Hf 5d": 28, "S 3p": 19, "Cu 3d": 2, "the rest": 10}, "shares_of_the_highest_filled_state_percent": {"S 3p": 69, "Cu 3d": 28, "Hf 5d": 1, "the rest": 2}, "shares_of_the_lowest_empty_state_percent": {"Hf 5d": 58, "Cr 3d": 16, "S 3p": 14, "Cu 3d": 2, "the rest": 11}}, "ground_state": {"method": "r²SCAN", "program": "our DFT code", "energy_above_hull_meV_per_atom": 53, "magnetic_order": "antiferromagnetic"}, "notes_on_the_results": {"notes": ["Part of Hf 5d lies far down, among the s bands, which pull its lower mark down to −12.3 eV, and can pull its centre too, which comes out at −4.46 eV, so neither is given as a value.", "Energies are from the valence-band top, and states are counted down to −12 eV, or −17 for Cr 3d, Hf 5d and S 3p. A shell may have gaps between its marks, so its centre is a mean and needn't be a level. Weight in a distant band can pull a mark far out, and the centre too.", "The remaining notes are on the crystal's structure and ground state.", "The crystal's relaxation moved far from the starting structure.", "The crystal lies 53 meV per atom above another structure of this formula, one from the Materials Project in space group Imma.", "Without a U, the gap in r²SCAN of a compound with moments on an open d shell can be several times too narrow."]}, "run_times": {"this_property": ["Our DFT code, r²SCAN single point with density of states (14 atoms, 7×7×7 k-mesh, 16×16×16 k-mesh for the density of states, spin-polarised): 15 min on 16 vCPUs (Intel Xeon)."]}}